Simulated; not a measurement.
{"step": "TiCl4* → TiCl3* + Cl*", "covered_by": "Al*, 24 in the cell, or 17.1 a nm²", "face": "Al₃Ti(110)", "about": "Part of a network of reactions for the thermal atomic layer deposition of Al3Ti on itself. The slab was cut from the crystal at rev-vdW-DF2's lattice (a = 3.833, c = 8.610 Å), and is 8.1 Å thick, with its lowest 57% of atoms held and Al outermost. In rev-vdW-DF2 it had the lowest surface energy of 23 endings of 9 low-index faces that aren't polar, each in its smallest cell, at chemical potentials midway between those of the film's equilibria with its two neighbouring solids. In rev-vdW-DF2's tests of this slab with Cl, CO and an adatom, a finer k-mesh than the energies' moved an energy of adsorption by up to 0.03 eV (1.9%), a wider cell (where the site was the same) by 0.007 eV (0.5%), and more held layers by 0.07 eV (4.5%), where the percentages are of those energies' mean size.", "method": "Plane-wave PAW DFT in our DFT code. rev-vdW-DF2 made the structures and vibrations, from starts that learned potentials proposed, and r²SCAN+rVV10, optB88-vdW and RPBE are single points on those structures. optB88-vdW is close kin to rev-vdW-DF2, so their agreement shows little. RPBE has no dispersion, so it binds large fragments too weakly, to the slab and to each other. A star marks what is adsorbed. Energies are electronic, with no zero-point energy unless they say so. PET-MAD ran with D3 dispersion. The slab is Al66Ti18, with its lowest 48 atoms held, in a cell of 1.40 nm² by 30 Å, with a dipole correction. Its k-mesh is 2×2 shifted for structures and 3×3 shifted for energies, which are extrapolated from a Gaussian smearing of 0.2 eV. Each energy had a search for lower electronic states. rev-vdW-DF2's also tested for a magnet, and the other methods have spin only where it found one. In a bond or a structure the slab's atoms are marked (s) and the layer's (l), and z is from the slab's highest atom under the layer alone. Atoms count as bonded within 1.22 times the sum of their covalent radii plus 0.1 Å, and hollows of different stacking aren't told apart. Wavenumbers are with the slab held still, so by the reduced mass the stretch of a bond to one of its atoms is too low, by up to about half where that atom is much the lighter. The layer is held still too, so the stretch of a heavy atom's bond to one of its light atoms can be several times too low. The layer serves as the surface. Its atoms stay near their places in the lowest arrangement found in which all touch the slab, and none of the slab's moves by over about 1.8 Å. Each energy is taken against that layer alone. Whatever the equation names is added to the whole layer. Whether such a layer would form, or last at a process's temperature, isn't tested here. Each reactant and product is at its lowest found, in a cell of its own with the whole layer. But TiCl4* was sought by landing the free molecule, so a lower form may lie behind a barrier. A path may pass through such a form, and the values still count from the given one.", "the_layer_alone_in_rev-vdW-DF2": {"copies_by_their_bonds": {"Al to 1 Al": 12, "Al to 5 Al": 6, "Al to 4 Al and 1 Ti": 6}, "contacts_of_bonding_length_between_copies": {"Al–Al": 72}}, "search": "The learned potential PET-MAD began 18 scans and 40 guesses with the bonds half made, and refined the lowest. DFT tried 2 of its lowest paths, and a lower one may exist. Moves between sites are taken to be faster than the step.", "known_errors": ["Against 15 barriers of small molecules on Ru, Rh, Ir and NiAl, derived from measurements (three are those of functionals that match molecular beams, one of them RPBE), the mean absolute error was 0.41 eV (46% of the mean size) in rev-vdW-DF2, 0.50 (55%) in r²SCAN+rVV10, 0.35 (39%) in optB88-vdW and 0.16 (18%) in RPBE. On average rev-vdW-DF2 put the 7 from the gas 0.56 eV (77%) too low, the 5 splittings on the surface 0.29 eV (31%) too low and the 3 recombinations 0.28 eV (22%) too high. In rev-vdW-DF2, 29 differences between them of over 0.2 eV (0.87 on average) were 58% off, and 86% had the right sign. So rev-vdW-DF2 missed our pass mark (0.2 eV and 25%, with differences under 50% off and 85% right in sign). RPBE met it. Trends between faces are barely tested. No measured case had a halogen, a precursor or a large ligand, or was on Mo or a silicide.", "In all 26 whole reactions that were checked against tabulated enthalpies (of metal halides, carbonyls and RuO₄), all four methods put the way from the gaseous precursor to the film too far uphill, by a mean 1.6 to 1.9 eV a molecule (47% to 57% of the mean size). Their spread doesn't show this error, and how it's shared among the steps is unknown.", "That check is of clean faces. Among spectators only two values were checked, water's binding among O on Ru and CO's barrier to burning among O on Rh (with 0.44 of a layer, against the measured 0.5), and the mean absolute error was 0.18 eV (20% of the mean size) in rev-vdW-DF2, 0.33 (37%) in r²SCAN+rVV10, 0.18 (21%) in optB88-vdW and 0.27 (30%) in RPBE. These are too few for a pass.", "A lower arrangement may exist. A fragment that is no step's reactant has seldom had such a start.", "Of 161 random states and tops on covered faces, a search twice as long from another seed found one lower by over 0.1 eV for 29 (18%), by 1.12 eV at most, and only a higher one for 25. It found one for 1 of the 2 that had none.", "In 14 random cases with no spin in the narrower cells, VASP's r²SCAN+rVV10 gave the saddles' heights over their two ends within 0.008 eV of this program's on average (1.0% of their mean size), and 0.04 eV at worst."], "outcome": "The top is a saddle that was converged on DFT's forces, with a negative curvature along its mode. DFT relaxations from its two sides gave the structures before and after it. Those could stop at 0.05 eV/Å, so either may be a shelf and no true minimum. It's the highest point of a path of several stages, not all of which DFT followed. The reactants are still whole on both sides of this saddle, so it only changes how they're bound. A further search went on from there towards the products, and its top lies 0.41 eV lower in rev-vdW-DF2.", "top_above_the_free_molecule_eV": {"covered": {"rev-vdW-DF2": -0.49, "r²SCAN+rVV10": -0.49, "optB88-vdW": -0.61, "RPBE": 0.37, "range": "0.98 eV, 200% of their mean size (0.12 eV without RPBE)", "signs": "differ, but only by RPBE's"}, "clean": {"rev-vdW-DF2": -1.78, "r²SCAN+rVV10": -1.96, "optB88-vdW": -1.83, "RPBE": -0.67}}, "rise_of_the_top_from_the_clean_face_eV": {"rev-vdW-DF2": 1.29, "r²SCAN+rVV10": 1.46, "optB88-vdW": 1.22, "RPBE": 1.03, "range": "0.43 eV, 34% of their mean size (0.24 eV without RPBE)", "signs": "agree"}, "in_rev-vdW-DF2": {"apart": {}, "along_the_path": {"before": {"eV_against_the_top_on_the_structures_mesh": -0.39, "parting_Ti1–Cl2_Å": 2.49, "bonded": "Ti to 1 Al; Cl to 1 Al (×2)"}, "top": {"eV_against_the_top_on_the_structures_mesh": 0.0, "parting_Ti1–Cl2_Å": 2.47, "bonded": "Ti to 1 Al; Cl to 1 Al"}, "after": {"eV_against_the_top_on_the_structures_mesh": -0.48, "parting_Ti1–Cl2_Å": 2.49, "bonded": "Ti to 2 Al; Cl to 1 Al (×3)"}}, "at_the_top": {"bonds_to_the_slab_Å": {"Ti1–Al(l)": [2.93], "Cl2–Al(l)": [2.31]}, "own_bonds_Å": {"Ti1–Cl2": 2.47, "Ti1–Cl3": 2.23, "Ti1–Cl4": 2.2, "Ti1–Cl5": 2.24}, "bader_charge_e": -0.74, "bader_charges_e": {"Ti1": 1.71, "Cl2": -0.77, "Cl3": -0.52, "Cl4": -0.56, "Cl5": -0.59}, "work_function_eV": {"the_layer_alone": 4.32, "with_it": 4.99}, "structure_Å": "Ti1 0.00 0.00 5.71; Cl2 2.42 -0.07 5.18; Cl3 0.71 -0.41 7.78; Cl4 -0.75 2.07 5.61; Cl5 -1.66 -1.49 5.56; Al(l) -0.11 -0.14 2.79; Al(l) 2.67 -0.13 2.89"}}, "notes": ["In rev-vdW-DF2 the minimum just before the top lies 0.31 eV below the lowest state that the reactant's own search found, so no energy or rate is taken from that state."], "doubts": ["Some of these results are doubtful; see the notes after them."], "notes_on_the_results": {"doubts": ["The clean face's top has a moment in r²SCAN+rVV10 that differs from rev-vdW-DF2's by over 2 μB, so that energy may include the slab's own magnetism."]}, "run_times": ["a search for a fragment's layers with the learned potential PET-MAD (114 atoms): 1,811 s on 16 vCPUs (AMD EPYC).", "anneals by molecular dynamics, and relaxations with a learned potential, and not DFT (108 atoms): 63 s on one shared H100.", "relaxations with a learned potential, and not DFT (108 atoms): 2 s on one shared H100.", "rev-vdW-DF2 relaxation of a slab in our DFT code, 3 runs (108 atoms): 74 to 128 s each on 16 vCPUs (AMD EPYC).", "rev-vdW-DF2 single point on a slab in our DFT code, with a search for lower electronic states, 4 runs (108 to 113 atoms): 25 to 956 s each on 16 vCPUs (AMD EPYC, Intel Xeon).", "a search for a fragment's poses with the learned potential PET-MAD (113 atoms): 440 s on 16 vCPUs (AMD EPYC).", "a search for a step's saddles with the learned potential PET-MAD, 2 runs (113 atoms): 1,246 to 3,207 s each on 16 vCPUs (AMD EPYC).", "rev-vdW-DF2 search for a saddle and its ends in our DFT code, with the learned potential PET-MAD choosing the steps, 2 runs (113 atoms): 2,286 to 2,290 s each on 16 vCPUs (Intel Xeon).", "r²SCAN+rVV10 single point on a slab in our DFT code, with a search for lower electronic states, 2 runs (108 to 113 atoms): 122 to 486 s each on 16 vCPUs (AMD EPYC, Intel Xeon).", "optB88-vdW single point on a slab in our DFT code, with a search for lower electronic states, 2 runs (108 to 113 atoms): 45 to 81 s each on 16 vCPUs (AMD EPYC, Intel Xeon).", "RPBE single point on a slab in our DFT code, with a search for lower electronic states, 2 runs (108 to 113 atoms): 51 to 58 s each on 16 vCPUs (Intel Xeon).", "rev-vdW-DF2 force constants of an adsorbate by finite differences in our DFT code (113 atoms): 810 s on 16 vCPUs (Intel Xeon)."]}